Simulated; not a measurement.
{"formula": "Sc2AuSi2", "space_group": "P4/mbm", "property": "electric field gradients and quadrupole couplings", "method": {"name": "r²SCAN", "program": "dft", "known_error": "These runs use's own PAW data, which differ from the ground state's."}, "notes": ["The gradients are for atoms at rest. Vzz is the tensor's principal value of largest size. A coupling is the size of eQVzz/h, for the isotope's tabulated quadrupole moment Q (Stone, IAEA, INDC(NDS)-0833, 2021).", "Spin–orbit coupling is left out, which can move the gradients at and beside Au. In our tests it moved some heavy elements' by next to nothing, and Bi's in Bi₂Se₃ by over half."], "caution": "Some of these results are doubtful; see the notes after them.", "structure": {"cell": {"a": 6.532, "c": 4.084}, "sites": [["Sc", "4g", 0.1718, 0.6718, 0], ["Au", "2b", 0, 0, 0.5], ["Si", "4h", 0.3728, 0.8728, 0.5]], "relaxed_in": "r²SCAN", "starting_structure": "a calculated one from the Alexandria database"}, "values": {"sites": {"Sc": {"Vzz_1e21_V_per_m2": -2.62, "asymmetry": 0.53, "isotope": "45Sc", "quadrupole_coupling_size_MHz": 14.0, "highest_NQR_line_MHz": 2.9}, "Au": {"Vzz_1e21_V_per_m2": -4.08, "asymmetry": 0.0, "Vzz_axis": "along c", "isotope": "197Au", "quadrupole_coupling_size_MHz": 54.0, "highest_NQR_line_MHz": 27.0}, "Si": {"Vzz_1e21_V_per_m2": -3.75, "asymmetry": 0.4}}}, "ground_state": {"method": "r²SCAN", "program": "dft", "energy_above_hull_meV_per_atom": 11, "magnetic_order": "none"}, "notes_on_the_results": {"notes": ["By Löwdin's projections in the DFT code, Au's d orbitals hold 9.52 electrons, and dxy + dx²−y² − (dxz + dyz)/2 − dz² is −0.11, with z along the axis of Vzz. These counts move charge from anions to cations, so they compare only between sites with like neighbours, and to about 0.03 electron. A positive imbalance makes Vzz more positive, but uneven p orbitals, which aren't counted, often outweigh it.", "The gradient at Au is less sure than the known error says. Those of linear gold(I) were 11 to 38% too small, and those of square-planar gold(III) up to 1.9 mm/s off, most of all where the measured one is near zero.", "At Sc and Si, a coarser mesh of k-points may change the gradient by up to a quarter, or by 0.04 × 10²¹ V/m² where it is small."]}, "run_times": {"this_property": ["r²SCAN single point with electric field gradients (10 atoms, 2,268 k-points): 48 s on 4 vCPUs (Intel Xeon).", "r²SCAN single point with electric field gradients on a coarser k-mesh as a check (10 atoms, 1,078 k-points): 57 s on 4 vCPUs (Intel Xeon).", "r²SCAN single point (10 atoms, 504 k-points): 17 s on 4 vCPUs (AMD EPYC).", "Together these used 8.1 vCPU-minutes."]}}